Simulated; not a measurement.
{"formula": "La2MgMnSe5", "space_group": "Cmc2_1", "property": "orbital make-up of the electronic states", "method": {"name": "r²SCAN, with Löwdin's projections of the states", "program": "our DFT code", "known_error": "In our tests on 61 crystals, our DFT code and VASP agreed within 0.05 eV on a centre and 1 point on a share nine times in ten, but another choice of orbitals often changes a share by 10 to 60% of itself, and typically moves a centre by 0.1 eV, or by 0.3 for an early metal's d and 0.7 for a metal's p."}, "notes": ["Our DFT code projects the states on free atoms' orbitals, made orthogonal by Löwdin's method, and our own script averages over energy, so counts and shares are approximate.", "A shell's centre is the mean energy of the middle 80% of its filled states, over all its element's atoms, and its marks are the means around their 10% and 90% points. Its count includes its share of the bonds, so a formally empty shell has one too.", "Energies are from the valence-band top, and states are counted down to −12 eV, or −17 for La 5d and Se 4p. A shell may have gaps between its marks, so its centre is a mean and needn't be a level. Weight in a distant band can pull a mark far out, and the centre too.", "The shares of the highest filled and the lowest empty state are means over any states that are degenerate with them. Those within 0.3 eV can differ, since a flatter band nearby can outweigh that state.", "The rest of the states lies in shells that aren't named, such as most elements' outer s, or in no orbital, as between the atoms. Most metals' empty p shells aren't projected on, so their neighbours' counts and shares take in part of that weight.", "The d shell of La is wide enough to take in part of the neighbours' states, so its weight in the filled states can be too high.", "The f shell of La is empty in the free atom, so its count is mixed in from other states, and its weight in the filled states depends much on the projection.", "r²SCAN puts the empty f levels of La too low, so their share of the lowest empty states can be too high.", "These states are calculated without spin–orbit coupling, which would split Se 4p.", "The remaining notes are on the crystal's structure and ground state.", "r²SCAN can choose the wrong magnetic order, or give one to a crystal that really has none."], "caution": "The crystal's structure or ground state is in some doubt; see the notes after the results.", "structure": {"cell": {"a": 4.171, "b": 17.496, "c": 12.23}, "sites": [["La", "4a", 0, 0.114, 0], ["La", "4a", 0, 0.1315, 0.384], ["Mg", "4a", 0, 0.2053, 0.6735], ["Mn", "4a", 0, 0.4407, 0.2314], ["Se", "4a", 0, 0.0497, 0.6261], ["Se", "4a", 0, 0.2877, 0.0244], ["Se", "4a", 0, 0.3101, 0.3298], ["Se", "4a", 0, 0.3564, 0.6868], ["Se", "4a", 0, 0.4969, 0.9128]], "relaxed_in": "r²SCAN", "starting_structure": "a calculated one from the Alexandria database"}, "values": {"filled_shells": {"La 5d": {"electrons_per_atom": 1.7, "centre_eV": null, "lower_mark_eV": null, "upper_mark_eV": -1.2}, "La 4f": {"electrons_per_atom": 0.2, "centre_eV": -1.61, "lower_mark_eV": -3.2, "upper_mark_eV": -0.4}, "Mn 3d": {"electrons_per_atom": 5.3, "centre_eV": -2.49, "lower_mark_eV": -3.8, "upper_mark_eV": -0.6}, "Se 4p": {"electrons_per_atom": 4.9, "centre_eV": -2.35, "lower_mark_eV": -4.1, "upper_mark_eV": -0.7}}, "shares_within_0.3_eV_of_the_valence_band_top_percent": {"Se 4p": 68, "Mn 3d": 21, "La 5d": 5, "La 4f": 2, "the rest": 4}, "shares_within_0.3_eV_of_the_conduction_band_bottom_percent": {"La 5d": 67, "La 4f": 10, "Se 4p": 10, "Mn 3d": 6, "the rest": 7}, "shares_of_the_highest_filled_state_percent": {"Se 4p": 79, "Mn 3d": 14, "La 5d": 3, "La 4f": 1, "the rest": 3}, "shares_of_the_lowest_empty_state_percent": {"La 5d": 69, "Se 4p": 10, "Mn 3d": 7, "La 4f": 6, "the rest": 8}}, "ground_state": {"method": "r²SCAN", "program": "our DFT code", "energy_above_hull_meV_per_atom": 20, "magnetic_order": "antiferromagnetic"}, "notes_on_the_results": {"notes": ["Part of La 5d lies far down, among the s bands, which pull its lower mark down to −11.3 eV, and can pull its centre too, which comes out at −3.35 eV, so neither is given as a value.", "The remaining notes are on the crystal's structure and ground state.", "Without a U, the gap in r²SCAN of a compound with moments on an open d shell can be several times too narrow."]}, "run_times": {"this_property": ["Our DFT code, r²SCAN single point with density of states (36 atoms, 3×3×3 k-mesh, 245-point k-mesh for the density of states, spin-polarised): 11 min on 16 vCPUs (AMD EPYC)."]}}